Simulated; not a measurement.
{"formula": "Ca2YWO6", "space_group": "P2_1/c", "property": "band gap", "method": {"name": "HSE06, without phonons or spin–orbit coupling", "program": "dft", "known_error": "In our one test on a magnet of a 4d or 5d metal HSE06's gap was about 2 eV wider than the measured one, and in 44 magnetic insulators of 3d metals it missed by 0.7 eV on average."}, "notes": ["The least direct gap is taken within one spin.", "HSE06's band edges were sought on its k-mesh, at points where the ground state's bands lie at or near their edges, and where its own levels pointed to a narrower gap. So a place that symmetry doesn't fix is usually taken from those bands, and is only rough.", "Spin–orbit coupling, which is left out, may change this gap.", "An atomic sphere holds only a third to three quarters of a 4d or 5d ion's spin.", "Coordinates of k are in the reciprocal axes of the conventional cell.", "The remaining notes are on the crystal's structure and ground state.", "The gap in r²SCAN+U may be too narrow, but a U on Mo or W can also open a gap in a crystal that is really a metal.", "The magnetic orders were compared without spin–orbit coupling, which is strong on W, and can change which is lowest.", "r²SCAN+U can choose the wrong magnetic order, or give one to a crystal that really has none.", "A U can give moments to a compound with one d electron that really has none, as it does the metal SrVO₃, and VO₂, whose ions really pair."], "caution": "Some of these results are doubtful; see the notes after them.", "values": {"band_gap_eV": 1.1, "gap_type": "indirect", "valence_top_at": "zone-boundary point k = (0.5, 0, −1)", "conduction_bottom_at": "Γ", "least_direct_gap_eV": 1.36, "least_direct_gap_at": "near k = (0.03, 0, 0.38)", "band_gap_with_spin_orbit_eV": null, "sizes_of_the_largest_moments_within_atomic_spheres_μB": {"W": 0.43}}, "structure": {"cell": {"a": 5.567, "b": 5.792, "c": 9.861, "beta": 125.2}, "sites": [["Ca", "4e", 0.2396, 0.056, 0.7505], ["Y", "2a", 0, 0, 0], ["W", "2d", 0.5, 0, 0.5], ["O", "4e", 0.1644, 0.1759, 0.4495], ["O", "4e", 0.2572, 0.7092, 0.4363], ["O", "4e", 0.3773, 0.0488, 0.2654]], "relaxed_in": "r²SCAN+U (U = 3 eV on W)", "starting_structure": "a calculated one from the Alexandria database"}, "ground_state": {"method": "r²SCAN+U", "program": "dft", "energy_above_hull_meV_per_atom": 61, "band_gap_eV": 1.18, "band_gap_with_spin_orbit_eV": 1.18, "magnetic_order": "ferromagnetic", "kind_of_order_is_decided_in_this_method": false}, "notes_on_the_results": {"notes": ["Both edges belong to the majority spin.", "HSE06 can hold up moments and open a false gap in a compound of a 4d or 5d metal that is really a metal, as many ruthenates and molybdates are.", "HSE06 with spin–orbit coupling isn't set up here for magnets. The change that the coupling makes in r²SCAN+U would leave a gap of 1.10 eV, but what it does to this partly filled shell there needn't hold in HSE06.", "The remaining notes are on the crystal's structure and ground state.", "The lowest calculated mixture of competing phases rests on the fitted energy of W, with which that metal's compounds are usually off by 0.1 eV for each of its atoms, and seldom by over 0.3. Alloys and other metal-rich compounds of W are left out in r²SCAN+U, and one of them might lower the mixture.", "The magnetic order is undecided, since the lowest states are too close to rank with confidence.", "The gap depends on the order: in r²SCAN+U and on the same k-points, another state, with opposed spins and no net moment, has a gap that is 0.35 eV wider."]}, "run_times": {"this_property": ["HSE06 single point with band energies, 2 runs (20 atoms, 36 k-points, bands at 7 k-points, spin-polarised): 75 to 78 s each on 16 vCPUs (AMD EPYC).", "PBEsol+U single point, 2 runs (20 atoms, 12 k-points, spin-polarised): 8 to 10 s each on 4 vCPUs (AMD EPYC).", "PBEsol+U search for the lowest filling of the orbitals (20 atoms, 12 k-points, spin-polarised, light settings): 2.0 min on 4 vCPUs (AMD EPYC).", "Together these used 50 vCPU-minutes."]}}